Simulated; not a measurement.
{"formula": "KCd(OCN)3", "space_group": "Pnma", "property": "electric field gradients and quadrupole couplings", "method": {"name": "r²SCAN", "program": "dft", "known_error": "In our tests on 74 crystals, 83 quadrupole couplings of various elements lay typically 10% from the measured ones, and within 25% four times in five, though small ones can be far off."}, "notes": ["The gradients are for atoms at rest. Vzz is the tensor's principal value of largest size. A coupling is the size of eQVzz/h, for the isotope's tabulated quadrupole moment Q (Stone, IAEA, INDC(NDS)-0833, 2021). A site's number counts its element's sites in the structure's order.", "The remaining notes are on the crystal's structure and ground state.", "The gap in r²SCAN is typically 20 to 30% too narrow, by our tests."], "caution": "Some of these results are doubtful; see the notes after them.", "values": {"sites": {"K": {"Vzz_1e21_V_per_m2": -0.86, "asymmetry": 0.81, "isotope": "39K", "quadrupole_coupling_size_MHz": 1.25, "highest_NQR_line_MHz": 0.69}, "Cd": {"Vzz_1e21_V_per_m2": -6.56, "asymmetry": 0.92}, "C1": {"Vzz_1e21_V_per_m2": -3.64, "asymmetry": 0.02}, "C2": {"Vzz_1e21_V_per_m2": -3.43, "asymmetry": 0.27}, "C3": {"Vzz_1e21_V_per_m2": -3.37, "asymmetry": 0.18}, "O1": {"Vzz_1e21_V_per_m2": 9.55, "asymmetry": 0.26, "isotope": "17O", "quadrupole_coupling_size_MHz": 5.91, "highest_NQR_line_MHz": 1.75}, "O2": {"Vzz_1e21_V_per_m2": 9.93, "asymmetry": 0.08, "isotope": "17O", "quadrupole_coupling_size_MHz": 6.15, "highest_NQR_line_MHz": 1.84}, "O3": {"Vzz_1e21_V_per_m2": 8.12, "asymmetry": 0.07, "isotope": "17O", "quadrupole_coupling_size_MHz": 5.02, "highest_NQR_line_MHz": 1.51}, "N1": {"Vzz_1e21_V_per_m2": 1.01, "asymmetry": 0.0, "Vzz_axis": "towards a neighbouring C", "isotope": "14N", "quadrupole_coupling_size_MHz": 0.499, "highest_NQR_line_MHz": 0.374}, "N2": {"Vzz_1e21_V_per_m2": 1.11, "asymmetry": 0.33, "Vzz_axis": "at 43° to its shortest bond (to C)", "isotope": "14N", "quadrupole_coupling_size_MHz": 0.55, "highest_NQR_line_MHz": 0.458}, "N3": {"Vzz_1e21_V_per_m2": -1.22, "asymmetry": 0.0, "Vzz_axis": "at 90° to its shortest bond (to C)", "isotope": "14N", "quadrupole_coupling_size_MHz": 0.605, "highest_NQR_line_MHz": 0.454}}}, "structure": {"cell": {"a": 10.065, "b": 3.68, "c": 18.256}, "sites": [["K", "4c", 0.0732, 0.25, 0.163], ["Cd", "4c", 0.1371, 0.25, 0.5442], ["C", "4c", 0.0794, 0.25, 0.3739], ["C", "4c", 0.1351, 0.25, 0.9717], ["C", "4c", 0.1491, 0.25, 0.7156], ["O", "4c", 0.0377, 0.25, 0.9346], ["O", "4c", 0.0884, 0.25, 0.7719], ["O", "4c", 0.1341, 0.25, 0.3166], ["N", "4c", 0.022, 0.25, 0.432], ["N", "4c", 0.2122, 0.25, 0.6602], ["N", "4c", 0.2323, 0.25, 0.0095]], "relaxed_in": "r²SCAN", "starting_structure": "a calculated one from the Materials Project"}, "ground_state": {"method": "r²SCAN", "program": "dft", "energy_above_hull_meV_per_atom": 63, "magnetic_order": "none"}, "notes_on_the_results": {"notes": ["By Löwdin's projections, N1's p orbital along the axis of Vzz holds 1.39 electrons, and the two across it 1.43 each on average; N2's p orbital along the axis of Vzz holds 1.40 electrons, and the two across it 1.40 each on average; N3's p orbital along the axis of Vzz holds 1.40 electrons, and the two across it 1.41 each on average. These counts move charge from anions to cations, so they compare only between sites with like neighbours, and to about 0.03 electron. In our tests an imbalance of under 0.2 electron followed the gradient poorly.", "Where the asymmetry is near 1, Vzz's sign and axis say little."]}, "run_times": {"this_property": ["r²SCAN single point with electric field gradients (44 atoms, 72 k-points): 21 s on 16 vCPUs (AMD EPYC).", "r²SCAN single point (44 atoms, 72 k-points): 34 s on 16 vCPUs (AMD EPYC).", "Together these used 15 vCPU-minutes."]}}